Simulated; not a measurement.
{"molecule": "HfOF", "what": "How fluorooxohafnium ionises, takes up an electron and breaks into ions, in the gas", "formula": "FHfO", "about": "Each species is calculated as one molecule in vacuum, in its lowest form found. Molecules are chosen to fill series, and some have never been made.", "series": ["The ions of MOF, in the gas", "The ions of Hf(O)X, in the gas", "The ions of HfOFₙ, in the gas", "Ions by the loss of O from MOF, in the gas", "Ions by the loss of O from Hf(O)X, in the gas", "Ions by the loss of O from HfOFₙ, in the gas", "Ions by the loss of F from MOF, in the gas", "Ions by the loss of X from Hf(O)X, in the gas"], "method": {"program": "PySCF 2.15.1, with density fitting. Our own code converges most of its orbitals, by direct minimisation, moves the atoms, and does some of its sums in a faster order.", "structures": "Relaxed in ωB97X-D3(BJ) and def2-TZVP (def2-SVP on C and H past 12 atoms), with core potentials beyond Kr, and with diffuse s and p functions for an anion. Differences of its forces gave the harmonic vibrations. Hirshfeld's charges and spins rest on spherical, spin-restricted Hartree–Fock atoms in their ground configurations, with fractional fillings.", "search": "A neutral's shapes, conformers and spins were searched with the learned potential OrbMol-v2, and then with DFT. Each ion was relaxed in its likely spins, first in def2-SVP, from the neutral's structure, from forms that the potential proposed and, with up to 8 atoms, from stretched and bent ones. It's the lowest form that any start reached, even if its bonds changed. Other isomers weren't searched for, and may lie lower.", "energies": "Differences of single points on those structures, with all electrons and scalar relativity (X2C), in x2c-TZVPPall with diffuse s, p and d functions (on H, x2c-TZVPall with a diffuse s). Each electronic state is the lowest found in ωB97X-D3(BJ), and the other methods start from it. Open shells are unrestricted, and so is a singlet where that was found to lower it. The main method is ωB97M-V, whose VV10 term is added after convergence, and B2GP-PLYP is a double hybrid. Each species has the spin that is lowest in ωB97M-V, unless all three other functionals put another lower. PBE0, and r²SCAN more so, tend to spread a hole or an extra electron too widely, which makes such ions too stable. An anion counts only if it holds its electron, in ωB97M-V and at its own structure, since the energy of one that doesn't depends on the basis.", "CCSD(T)": "On BHandHLYP's determinant of the same state, in x2c-QZVPPall with diffuse s to f functions (on H, x2c-TZVPPall with diffuse s and p). The empty orbitals are cut to the natural ones with fillings over about 10⁻⁴, and MP2 adds the rest. The valence is correlated, with the outer core of groups 1 to 12 and the filled d shell of groups 13 and 14. It isn't extrapolated to a complete basis.", "shared_terms": "Every method's value includes the same spin–orbit shift, from two-component X2C with Boettger's screening, in a split-valence basis, with 30% exact and 70% non-collinear Slater exchange, whose spin part is scaled where a transition metal's spin would otherwise change. In tests that scaling itself lowered a state by up to 0.14 eV (2% of an ionisation energy), and which states had it isn't recorded. The shift can also miss much of a degenerate level's lowering, which matters most in small radicals of heavy metals. Adiabatic values and thresholds are for 0 K, with the same unscaled zero-point energies. Vertical ones have none. An affinity is positive where the anion lies below the neutral.", "neutrals_whose_search_was_refined_in_PBE0-D3(BJ)_in_dft": ["HfF"]}, "checks_against_measurements": ["On 24 measured vertical ionisation energies of transition metals' compounds (d⁰ and d¹⁰ halides and oxides, metallocenes and two carbonyls), ωB97M-V is off by a mean of 0.22 eV (2.3%), which passes the limit of 5% that was set beforehand, as do its trends. It had no case like this one, so this counts as unchecked.", "On 23 measured adiabatic ionisation energies of transition metals' compounds (small oxides, carbonyls, Cp compounds and three monofluorides), ωB97M-V is off by a mean of 0.22 eV (2.9%), which passes the limit of 5% that was set beforehand, as do its trends. It had no case like this one, so this counts as unchecked.", "On 36 measured adiabatic electron affinities of transition metals' compounds (mostly oxides and carbonyls, with only two halides), ωB97M-V is off by a mean of 0.20 eV (9.8%), which passes the limit of 12% that was set beforehand, as do its trends. It had no case like this one, so this counts as unchecked.", "On 14 measured vertical detachment energies (two thirds of them of metal halides' closed-shell anions), ωB97M-V is off by a mean of 0.13 eV (2.7%), but that is too few to judge. It gave no value for 1 more. Its mean signed error is -2.0%, and its largest is 0.22 eV. Its differences between related molecules are 17% off, and 5 of the 5 that are clearly not zero have the right sign. The other methods' mean errors are PBE0-D3(BJ) 11.1% on 14, r²SCAN-D4 15.0% on 14, B2GP-PLYP-D3(BJ) 5.4% on 14, CCSD(T) 1.2% on 14.", "On 16 measured thresholds of dissociative ionisation (of halomethanes, three hydrides and three carbonyls), ωB97M-V is off by a mean of 0.25 eV (2.1%), which passes the limit of 3% that was set beforehand, as do its trends. It had no case like this one, so this counts as unchecked.", "Vertical affinities and the other thresholds have no check of their own."], "check_of_the_search": "120 of these molecules, of up to 25 atoms, were drawn at random and calculated again from other starts, with twice the search. Of 63 main-group ones, 59 kept their ionisation energies and adiabatic affinity within 0.05 eV (about 0.5% of an ionisation energy), and in 1 a value changed by over 0.2 eV or only one search found the ion. Of 57 with a transition metal, 54 kept their ionisation energies and adiabatic affinity within 0.05 eV (about 0.5% of an ionisation energy), and in none a value changed by over 0.2 eV or only one search found the ion.", "check_in_a_second_code": "Psi4 1.11 repeated ωB97M-V's single points for 56 small molecules drawn at random, from its own first guess and with no search for the electronic state. Of 99 adiabatic ionisation energies and affinities, 88 agree within 0.02 eV (about 0.2% of an ionisation energy, or 1% of an affinity), and 9 differ by over 0.1 eV. In 8 of those Psi4's total energies are the higher, as they would be if it stopped in a higher state. The median difference is 0.3 meV. ", "doubts": ["Some of these results are doubtful; see the notes after them."], "ionisation": {"vertical_ionisation_energy": {"eV": {"ωB97M-V": 7.87, "PBE0-D3(BJ)": 7.99, "r²SCAN-D4": 7.97, "B2GP-PLYP-D3(BJ)": 7.86, "CCSD(T)": 7.8}, "agreement": "They agree on its sign, and span 0.19 eV (2% of ωB97M-V's).", "of_which_eV": {"spin–orbit": 0.0}}, "adiabatic_ionisation_energy": {"eV": {"ωB97M-V": 7.75, "PBE0-D3(BJ)": 7.85, "r²SCAN-D4": 7.84, "B2GP-PLYP-D3(BJ)": 7.79, "CCSD(T)": 7.74}, "agreement": "They agree on its sign, and span 0.11 eV (1% of ωB97M-V's).", "of_which_eV": {"zero-point": 0.01, "spin–orbit": -0.01}}, "the_ion's_relaxation_from_the_neutral's_structure_in_ωB97M-V_eV": -0.12, "the_orbital_that_is_emptied_in_ωB97M-V": {"percent_on": {"Hf 6s": 68, "Hf 5d": 20, "beyond the free atoms' filled and partly filled shells": 11}, "rms_radius_Å": 1.8, "without_that_electron_it_is_a": "singlet"}}, "attachment": {"vertical_electron_affinity": {"eV": {"ωB97M-V": 1.89, "PBE0-D3(BJ)": 1.72, "r²SCAN-D4": 1.58, "B2GP-PLYP-D3(BJ)": 1.77, "CCSD(T)": 1.97}, "agreement": "They agree on its sign, and span 0.39 eV (21% of ωB97M-V's).", "of_which_eV": {"spin–orbit": 0.0}}, "adiabatic_electron_affinity": {"eV": {"ωB97M-V": 1.91, "PBE0-D3(BJ)": 1.72, "r²SCAN-D4": 1.58, "B2GP-PLYP-D3(BJ)": 1.82, "CCSD(T)": 2.03}, "agreement": "They agree on its sign, and span 0.45 eV (24% of ωB97M-V's).", "of_which_eV": {"zero-point": 0.01, "spin–orbit": -0.01}}, "anion's_vertical_detachment_energy": {"eV": {"ωB97M-V": 2.0, "PBE0-D3(BJ)": 1.82, "r²SCAN-D4": 1.69, "B2GP-PLYP-D3(BJ)": 1.87, "CCSD(T)": 2.07}, "agreement": "They agree on its sign, and span 0.38 eV (19% of ωB97M-V's).", "of_which_eV": {"spin–orbit": 0.0}}, "the_ion's_relaxation_from_the_neutral's_structure_in_ωB97M-V_eV": -0.03, "the_extra_electron's_orbital_in_the_relaxed_anion_in_ωB97M-V": {"percent_on": {"Hf 6s": 71, "Hf 5d": 14, "beyond the free atoms' filled and partly filled shells": 12}, "rms_radius_Å": 2.1, "without_that_electron_it_is_a": "doublet"}}, "breaking": {"a_threshold_is": "The least energy that an electron has to bring, for two parts at rest in their lowest forms. An ion can appear later than that, since no barrier or rate of breaking is calculated, and attachment happens only at the molecule's resonances, which aren't calculated either. A negative threshold means that the step gives out energy. To break a bond into neutrals or an ion pair, an electron usually has to excite the molecule first, which can take several eV more than the energy given. Only the breaks that are listed were calculated, and another, such as one within a ligand or the loss of H2 or HX, may need less.", "breaks": [{"parts": [{"species": "HfF", "name": "hafnium monofluoride", "spins": {"HfF": "doublet", "HfF⁺": "singlet", "HfF⁻": "triplet"}, "in_ωB97M-V_eV": {"adiabatic ionisation energy": 7.15, "adiabatic electron affinity": -0.01}}, {"species": "O", "name": "oxygen atom", "spins": {"O": "triplet", "O⁺": "quartet", "O⁻": "doublet"}, "in_ωB97M-V_eV": {"adiabatic ionisation energy": 13.79, "adiabatic electron affinity": 1.47}}], "thresholds": [{"bond dissociation energy at 0 K": "HfOF → HfF + O", "eV": {"ωB97M-V": 7.05, "PBE0-D3(BJ)": 7.29, "r²SCAN-D4": 7.66, "B2GP-PLYP-D3(BJ)": 7.39, "CCSD(T)": 7.21}, "agreement": "They agree on its sign, and span 0.61 eV (9% of ωB97M-V's).", "of_which_eV": {"zero-point": -0.07, "spin–orbit": -0.11}}, {"dissociative ionisation": "e⁻ + HfOF → HfF⁺ + O + 2 e⁻", "eV": {"ωB97M-V": 14.19, "PBE0-D3(BJ)": 14.41, "r²SCAN-D4": 14.67, "B2GP-PLYP-D3(BJ)": 14.54, "CCSD(T)": 14.42}, "agreement": "They agree on its sign, and span 0.48 eV (3% of ωB97M-V's).", "of_which_eV": {"zero-point": -0.06, "spin–orbit": -0.05}, "dissociation_energy_of_HfOF⁺_into_these_in_ωB97M-V_eV": 6.45}, {"dissociative ionisation": "e⁻ + HfOF → HfF + O⁺ + 2 e⁻", "eV": {"ωB97M-V": 20.83, "PBE0-D3(BJ)": 21.12, "r²SCAN-D4": 21.34, "B2GP-PLYP-D3(BJ)": 21.04, "CCSD(T)": 20.71}, "agreement": "They agree on its sign, and span 0.63 eV (3% of ωB97M-V's).", "of_which_eV": {"zero-point": -0.07, "spin–orbit": -0.11}, "dissociation_energy_of_HfOF⁺_into_these_in_ωB97M-V_eV": 13.08}, {"dissociative attachment": "e⁻ + HfOF → HfF⁻ + O", "eV": {"ωB97M-V": 7.06, "PBE0-D3(BJ)": 7.08, "r²SCAN-D4": 7.36, "B2GP-PLYP-D3(BJ)": 7.35, "CCSD(T)": 7.09}, "agreement": "They agree on its sign, and span 0.30 eV (4% of ωB97M-V's).", "of_which_eV": {"zero-point": -0.08, "spin–orbit": -0.01}, "dissociation_energy_of_HfOF⁻_into_these_in_ωB97M-V_eV": 8.97}, {"dissociative attachment": "e⁻ + HfOF → HfF + O⁻", "eV": {"ωB97M-V": 5.58, "PBE0-D3(BJ)": 5.93, "r²SCAN-D4": 6.17, "B2GP-PLYP-D3(BJ)": 6.02, "CCSD(T)": 5.81}, "agreement": "They agree on its sign, and span 0.59 eV (11% of ωB97M-V's).", "of_which_eV": {"zero-point": -0.07, "spin–orbit": -0.11}, "dissociation_energy_of_HfOF⁻_into_these_in_ωB97M-V_eV": 7.49}, {"ion pair": "e⁻ + HfOF → HfF⁺ + O⁻ + e⁻", "eV": {"ωB97M-V": 12.73, "PBE0-D3(BJ)": 13.05, "r²SCAN-D4": 13.18, "B2GP-PLYP-D3(BJ)": 13.17, "CCSD(T)": 13.03}, "agreement": "They agree on its sign, and span 0.45 eV (4% of ωB97M-V's).", "of_which_eV": {"zero-point": -0.06, "spin–orbit": -0.05}}]}, {"parts": [{"species": "HfO", "name": "hafnium monoxide", "spins": {"HfO": "singlet", "HfO⁺": "doublet", "HfO⁻": "doublet"}, "in_ωB97M-V_eV": {"adiabatic ionisation energy": 7.98, "adiabatic electron affinity": 0.52}}, {"species": "F", "name": "fluorine atom", "spins": {"F": "doublet", "F⁺": "triplet", "F⁻": "singlet"}, "in_ωB97M-V_eV": {"adiabatic ionisation energy": 17.43, "adiabatic electron affinity": 3.34}}], "thresholds": [{"bond dissociation energy at 0 K": "HfOF → HfO + F", "eV": {"ωB97M-V": 5.71, "PBE0-D3(BJ)": 5.88, "r²SCAN-D4": 6.33, "B2GP-PLYP-D3(BJ)": 5.78, "CCSD(T)": 5.7}, "agreement": "They agree on its sign, and span 0.63 eV (11% of ωB97M-V's).", "of_which_eV": {"zero-point": -0.05, "spin–orbit": 0.04}}, {"dissociative ionisation": "e⁻ + HfOF → HfO⁺ + F + 2 e⁻", "eV": {"ωB97M-V": 13.69, "PBE0-D3(BJ)": 13.62, "r²SCAN-D4": 13.92, "B2GP-PLYP-D3(BJ)": 13.56, "CCSD(T)": 13.56}, "agreement": "They agree on its sign, and span 0.36 eV (3% of ωB97M-V's).", "of_which_eV": {"zero-point": -0.05, "spin–orbit": 0.04}, "dissociation_energy_of_HfOF⁺_into_these_in_ωB97M-V_eV": 5.95}, {"dissociative ionisation": "e⁻ + HfOF → HfO + F⁺ + 2 e⁻", "eV": {"ωB97M-V": 23.14, "PBE0-D3(BJ)": 23.31, "r²SCAN-D4": 23.85, "B2GP-PLYP-D3(BJ)": 23.15, "CCSD(T)": 23.03}, "agreement": "They agree on its sign, and span 0.82 eV (4% of ωB97M-V's).", "of_which_eV": {"zero-point": -0.05, "spin–orbit": 0.04}, "dissociation_energy_of_HfOF⁺_into_these_in_ωB97M-V_eV": 15.39}, {"dissociative attachment": "e⁻ + HfOF → HfO⁻ + F", "eV": {"ωB97M-V": 5.19, "PBE0-D3(BJ)": 5.18, "r²SCAN-D4": 5.34, "B2GP-PLYP-D3(BJ)": 5.32, "CCSD(T)": 5.12}, "agreement": "They agree on its sign, and span 0.22 eV (4% of ωB97M-V's).", "of_which_eV": {"zero-point": -0.06, "spin–orbit": -0.15}, "dissociation_energy_of_HfOF⁻_into_these_in_ωB97M-V_eV": 7.1}, {"dissociative attachment": "e⁻ + HfOF → HfO + F⁻", "eV": {"ωB97M-V": 2.38, "PBE0-D3(BJ)": 2.66, "r²SCAN-D4": 3.04, "B2GP-PLYP-D3(BJ)": 2.43, "CCSD(T)": 2.36}, "agreement": "They agree on its sign, and span 0.68 eV (29% of ωB97M-V's).", "of_which_eV": {"zero-point": -0.05, "spin–orbit": 0.04}, "dissociation_energy_of_HfOF⁻_into_these_in_ωB97M-V_eV": 4.29}, {"ion pair": "e⁻ + HfOF → HfO⁺ + F⁻ + e⁻", "eV": {"ωB97M-V": 10.36, "PBE0-D3(BJ)": 10.4, "r²SCAN-D4": 10.63, "B2GP-PLYP-D3(BJ)": 10.2, "CCSD(T)": 10.22}, "agreement": "They agree on its sign, and span 0.43 eV (4% of ωB97M-V's).", "of_which_eV": {"zero-point": -0.05, "spin–orbit": 0.04}}]}], "notes": ["In ωB97M-V the lowest dissociative ionisation here is e⁻ + HfOF → HfO⁺ + F + 2 e⁻, at 13.69 eV. It's the lowest in the other methods too.", "In ωB97M-V the lowest dissociative attachment here is e⁻ + HfOF → HfO + F⁻, at 2.38 eV. It's the lowest in the other methods too."]}, "structures": [{"species": "HfOF", "spin": "doublet", "⟨S²⟩_in_ωB97M-V": 0.75, "starts_relaxed": {"by the learned potential": 8, "by DFT": 5}, "in_ωB97X-D3(BJ)": {"parts": [{"part": "Hf", "count": 1, "Hirshfeld_charge_e": 0.79, "Hirshfeld_spin": 0.99}, {"part": "O", "count": 1, "distances_Å": {"Hf–O": 1.742}, "Hirshfeld_charge_e": -0.5, "Hirshfeld_spin": 0.0}, {"part": "F", "count": 1, "distances_Å": {"Hf–F": 1.92}, "Hirshfeld_charge_e": -0.29, "Hirshfeld_spin": 0.01}], "angles_degrees": {"F–Hf–O": [111]}, "zero_point_energy_eV": 0.112, "harmonic_wavenumbers_cm⁻¹": "210 624 970", "atoms_Å": "Hf 0.000 0.000 0.000; O 1.651 0.521 -0.187; F -1.142 0.837 -1.297"}}, {"species": "HfOF⁺", "spin": "singlet", "spins_relaxed": ["singlet", "triplet"], "starts_relaxed": {"by the learned potential": 40, "by DFT": 10}, "in_ωB97X-D3(BJ)": {"parts": [{"part": "Hf", "count": 1, "Hirshfeld_charge_e": 1.57}, {"part": "O", "count": 1, "distances_Å": {"Hf–O": 1.703}, "Hirshfeld_charge_e": -0.37}, {"part": "F", "count": 1, "distances_Å": {"Hf–F": 1.867}, "Hirshfeld_charge_e": -0.2}], "angles_degrees": {"F–Hf–O": [107]}, "zero_point_energy_eV": 0.123, "harmonic_wavenumbers_cm⁻¹": "244 705 1040", "atoms_Å": "Hf 0.000 0.000 0.000; O 0.551 1.416 -0.770; F 1.177 -1.371 -0.471"}}, {"species": "HfOF⁻", "spin": "singlet", "spins_relaxed": ["singlet", "triplet"], "starts_relaxed": {"by the learned potential": 40, "by DFT": 10}, "in_ωB97X-D3(BJ)": {"parts": [{"part": "Hf", "count": 1, "Hirshfeld_charge_e": -0.05}, {"part": "O", "count": 1, "distances_Å": {"Hf–O": 1.778}, "Hirshfeld_charge_e": -0.6}, {"part": "F", "count": 1, "distances_Å": {"Hf–F": 1.969}, "Hirshfeld_charge_e": -0.35}], "angles_degrees": {"F–Hf–O": [114]}, "zero_point_energy_eV": 0.101, "harmonic_wavenumbers_cm⁻¹": "183 545 899", "atoms_Å": "Hf 0.000 0.000 0.000; O 1.673 0.562 -0.215; F -1.263 0.758 -1.306"}}], "notes_on_the_results": {"doubts": ["In ωB97M-V, HfF⁺ is a mixture of spins (⟨S²⟩ is 0.38, against 0.00 for a pure singlet), and no energy is corrected for that."]}, "run_times": ["search over shapes, conformers and spins, with the learned potential OrbMol-v2, 2 runs (2 to 3 atoms): 10 to 13 s each on 4 vCPUs (AMD EPYC).", "ωB97X-D3(BJ) relaxations of a neutral species, with its vibrations, and its single points in four functionals and with spin–orbit coupling, and its ions at that structure, its Hartree–Fock orbitals and its dipole in small fields, in PySCF, 5 runs (1 to 3 atoms): 14 to 351 s each on 4 vCPUs (AMD EPYC).", "CCSD(T) in a quadruple-zeta basis, in PySCF, 3 runs (3 atoms): 37 to 177 s each on 8 vCPUs (AMD EPYC, Intel Xeon).", "search over the ions' shapes, conformers and spins, with the learned potential OrbMol-v2 (3 atoms): 18 s on 4 vCPUs (Intel Xeon).", "ωB97X-D3(BJ) relaxations of a cation, with its vibrations, and its single points in four functionals and with spin–orbit coupling, in PySCF, 5 runs (1 to 3 atoms): 7 to 281 s each on 4 vCPUs (AMD EPYC).", "ωB97X-D3(BJ) relaxations of an anion, with its vibrations, and its single points in four functionals and with spin–orbit coupling, in PySCF, 5 runs (1 to 3 atoms): 10 to 388 s each on 4 vCPUs (AMD EPYC).", "CCSD(T) in a quadruple-zeta basis, in PySCF, 12 runs (1 to 2 atoms): 5 to 181 s each on 4 vCPUs (AMD EPYC)."]}